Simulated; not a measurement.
{"formula": "CsK2InBr6", "space_group": "R3", "property": "relaxed structure and formation energy", "method": {"name": "r²SCAN+rVV10", "program": "dft"}, "notes": ["A learned potential took the relaxation's first steps, and DFT finished it. No distortion of lower symmetry was looked for, except any that an order of spins or orbitals brings, so the crystal may be unstable against one.", "The hull is built from a list of measured and predicted phases of these elements, in the same method. Most of those were relaxed by a learned potential and then loosely by DFT, which in a few left the potential's cell as it was.", "A label such as K1 counts that element's sites, in the structure's order.", "The formation energy is relative to bcc Cs, bcc K, fcc In and solid Br₂.", "Our list of phases has no other structure of this formula, so none was compared.", "The gap of a halide in r²SCAN+rVV10 is typically 25 to 35% too narrow, by our tests."], "values": {"formation_energy_eV_per_atom": -1.579, "energy_above_hull_meV_per_atom": 69, "cohesive_energy_eV_per_atom": 3.0, "band_gap_eV": 3.39, "gap_is_direct": false, "least_direct_gap_eV": 3.55, "density_g_per_cm3": 3.45, "volume_Å3_per_atom": 38.79, "magnetic_order": "none", "dimensions_of_bonding": 3, "is_polar": true, "nearest_neighbours_Å": {"In–Br": 2.7, "K–Br": 3.18, "Cs–Br": 3.43}, "neighbours": {"Cs": "6 Br (3 at 3.43 and 3 at 3.66 Å) [CsBr₆ octahedron, angles 84 to 104°]", "K1": "6 Br (3 at 3.18 and 3 at 3.37 Å)", "K2": "6 Br (3 at 3.26 and 3 at 3.33 Å)", "In": "6 Br at 2.70 Å [InBr₆ octahedron, angles 87 to 95°]", "Br1": "1 In at 2.70 Å, 2 K at 3.26 and 3.37 Å and 1 Cs at 3.66 Å", "Br2": "1 In at 2.70 Å, 2 K at 3.18 and 3.33 Å and 1 Cs at 3.43 Å"}, "lowest_mixture_of_other_formulas": [{"formula": "Cs3In2Br9", "space_group": "P6_3/mmc", "share_of_atoms": 0.467, "formation_energy_eV_per_atom": -1.537, "structure_is_from": "Alexandria"}, {"formula": "K3InBr6", "space_group": "P2_1/c", "share_of_atoms": 0.333, "formation_energy_eV_per_atom": -1.605, "structure_is_from": "Alexandria"}, {"formula": "KBr", "space_group": "Fm-3m", "share_of_atoms": 0.2, "formation_energy_eV_per_atom": -1.979, "structure_is_from": "the Materials Project"}], "energy_above_that_mixture_meV_per_atom": 69}, "structure": {"cell": {"a": 8.061, "c": 20.679}, "sites": [["Cs", "3a", 0, 0, 0], ["K", "3a", 0, 0, 0.199], ["K", "3a", 0, 0, 0.7204], ["In", "3a", 0, 0, 0.5172], ["Br", "9b", 0.0647, 0.3806, 0.1111], ["Br", "9b", 0.079, 0.6878, 0.2637]], "relaxed_in": "r²SCAN+rVV10", "before_relaxation": {"source": "a calculated one from the Alexandria database", "space_group": "R3", "cell": {"a": 8.204, "c": 21.481}, "sites": [["Cs", "3a", 0, 0, 0], ["K", "3a", 0, 0, 0.2015], ["K", "3a", 0, 0, 0.7171], ["In", "3a", 0, 0, 0.5154], ["Br", "9b", 0.0653, 0.3794, 0.112], ["Br", "9b", 0.0752, 0.6783, 0.2604]]}}, "notes_on_the_results": {"notes": ["No moments survive from a start with parallel spins.", "The band gap is indirect, from the zone-boundary point k = (0.5, 0, 0.5) to Γ. The least direct gap lies at Γ. Here k is in the reciprocal axes of the conventional cell."], "on_the_method": {"known_error": "On compounds with a large volume per atom in our tests, it missed measured formation enthalpies by 0.06 eV per atom and volumes by 1.7% on average. Its competing phases and elements may have used any of our builds. Put on one zero, their energies agreed within 0.13 meV per atom in nine of ten, but about one magnetic run in fifty ended in another state."}}, "run_times": {"relaxation_and_ground_state": ["The learned potential PET-MAD, first guess at the structure, which DFT may not use (10 atoms): 16 s on 4 vCPUs (AMD EPYC).", "r²SCAN+rVV10 single point (10 atoms, 3×3×3 k-mesh, spin-polarised): 24 s on 4 vCPUs (Intel Xeon).", "r²SCAN+rVV10 relaxation (10 atoms, 3×3×3 k-mesh, 6 steps): 29 s on 4 vCPUs (Intel Xeon).", "r²SCAN+rVV10 relaxation (10 atoms, 100 k-points, 2 steps): 13 s on 16 vCPUs (Intel Xeon).", "r²SCAN+rVV10 single point with band energies (10 atoms, 3×3×3 k-mesh, bands at 43 k-points): 8 s on 16 vCPUs (Intel Xeon).", "r²SCAN+rVV10 single point with band energies (10 atoms, 3×3×3 k-mesh, bands at 25 k-points): 29 s on 4 vCPUs (Intel Xeon).", "Together these used 12 vCPU-minutes."]}}